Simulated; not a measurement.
{"formula": "UCl3F", "space_group": "C2/m", "property": "lattice thermal conductivity", "of": {"temperature_K": 300}, "method": {"name": "the phonons' Boltzmann equation by relaxation times, with three-phonon and isotope scattering but none by spins, and wave-like tunnelling between branches, on forces from r²SCAN+rVV10", "program": "The DFT code and phono3py 4.13, with our own scripts for the force constants", "known_error": "In our tests near 300 K, some in PBEsol, crystals that were too anharmonic for this method or had imaginary modes came out at 0.3 to 4 times the measured value."}, "notes": ["The crystal is taken as perfectly ordered, and any mixing of its elements on one kind of site, as in a solid solution, would usually lower the conductivity, and greatly if their masses differ widely.", "The forces are those of the ferromagnetic state that was calculated, at 0 K. Heat that the spins carry is left out, and so is their scattering of phonons. That scattering would lower the lattice's part, above all where the spins are disordered. In our test at 300 K, MnF₂, MnO and MnTe, and NiO and Fe₂O₃ with a U, came out at 0.7 to 1.4 times their measured conductivities, but Cr₂O₃ at 3.4 times.", "An element's sites are numbered in the order in which the structure lists them.", "Wavevectors q are in the reciprocal axes of the conventional cell.", "The vibrations are calculated without spin–orbit coupling, which can shift them with such heavy atoms.", "The remaining notes are on the crystal's structure and ground state.", "A partly filled 5f shell has several states in r²SCAN, and a calculation can end in one that is up to 0.1 eV per atom above the lowest, with another gap and another ranking of the magnetic orders. In our tests against measurement, r²SCAN bound uranium's fluorides and chlorides too strongly, by 0.06 to 0.24 eV per atom, and most at its highest valences.", "The ground state's moments on uranium are the spins alone, without the orbital moments that spin–orbit coupling brings. The real moments on uranium, and their order, may be quite different, or they may vanish.", "r²SCAN puts the filled 5f levels of uranium too high and the empty ones too low, so the real gap may be much wider than r²SCAN's, as it was by 1.5 to 2 eV in our tests of three dioxides.", "With spin–orbit coupling a gap in r²SCAN+rVV10 is usually too narrow, so it needn't be nearer the real one than the gap without.", "r²SCAN+rVV10 can choose the wrong magnetic order, or give one to a crystal that really has none."], "caution": "Some of these results are doubtful; see the notes after them.", "values": {"conductivity_W_per_m_K": null}, "structure": {"cell": {"a": 10.646, "b": 8.345, "c": 7.591, "beta": 136.2}, "sites": [["U", "4i", 0.1282, 0, 0.3625], ["Cl", "4i", 0.2039, 0, 0.7777], ["Cl", "8j", 0.047, 0.3101, 0.3116], ["F", "4i", 0.1551, 0, 0.1063]], "relaxed_in": "r²SCAN+rVV10", "starting_structure": "a calculated one from the Alexandria database"}, "ground_state": {"method": "r²SCAN+rVV10", "program": "dft", "energy_above_hull_meV_per_atom": 23, "magnetic_order": "ferromagnetic", "kind_of_order_is_decided_in_this_method": false}, "notes_on_the_results": {"notes": ["The conductivity isn't settled, since the fitted force constants give imaginary phonons, among them one of 7i cm⁻¹ at q = (1, 0, 1/2) (in the Brillouin zone of C2/m), with 52% of its kinetic energy on U, 37% on Cl (34% on Cl2) and 11% on F, which may be the fit's error or a real instability.", "With the imaginary modes simply left out, phono3py gives 0.94 W/(m K) at 300 K, as a mean over directions, with principal values from 0.57 to 1.3. That is by relaxation times and tunnelling, and without four-phonon scattering. It may be far off, and counts as no value. In our test in DFT, five real crystals with modes of up to 110i cm⁻¹ came out at 0.3 to 1.9 times their measured conductivities.", "Its harmonic spectrum, by frozen waves, leaves it unsettled whether any mode is imaginary. The lowest came out at 9i cm⁻¹ at q = (1, 0, 1/2).", "The remaining notes are on the crystal's structure and ground state.", "The crystal's relaxation moved far from the starting structure.", "The crystal's strongest bonds, judged by their lengths, formed layers before its relaxation, and now form a three-dimensional network.", "The magnetic order is undecided, since the lowest states are too close to rank with confidence.", "The gap depends on the order: in r²SCAN+rVV10 and on the same k-points, another state, with opposed spins and no net moment, has a gap that is 0.09 eV wider."]}, "run_times": {"this_property": ["Drawing of randomly displaced supercells: 1 s on 4 vCPUs (Intel Xeon).", "r²SCAN+rVV10 single point, 146 runs (spin-polarised): from 13 s (30 atoms, 9 k-points) to 3.6 min (30 atoms, 32 k-points) on 16 vCPUs, summing to 1.9 h.", "PBEsol+U single point, 5 runs (10 atoms, spin-polarised): from 7 s (3×3×3 k-mesh, light settings) to 87 s (180 k-points) on 4 vCPUs, summing to 2.7 min.", "PBEsol+U search for the lowest filling of the orbitals, 2 runs (10 atoms, 16 k-points, spin-polarised, light settings): 8 to 52 s each on 4 vCPUs.", "PBEsol+U relaxation (10 atoms, 45 k-points, spin-polarised, 7 steps): 2.4 min on 4 vCPUs (Intel Xeon).", "PBEsol+U single point with band energies, 3 runs (10 atoms, 180 k-points, spin-polarised): from 23 s (bands at 46 k-points) to 55 s (bands at 69 k-points) on 16 vCPUs (Intel Xeon), summing to 2.2 min.", "PBEsol+U DFPT permittivity and Born charges with their ground state (10 atoms, 4×4×4 k-mesh, 4×4×4 k-mesh for the field's response in a reduced basis, 6×6×6 k-mesh for the sum of the electric susceptibility, spin-polarised): 1.9 min on 16 vCPUs (Intel Xeon).", "phono3py, harmonic phonons, after a fit of force constants to given forces (10 atoms, 882 q-points): 56 s on 16 vCPUs (Intel Xeon).", "phono3py, phonon Boltzmann transport by relaxation times with three-phonon scattering, after a fit of force constants to given forces (10 atoms, 882 q-points): 2.9 min on 16 vCPUs (Intel Xeon).", "Together these used 33 vCPU-hours."]}}